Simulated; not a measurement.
{"formula": "Bi2MgO5", "space_group": "Cmcm", "property": "electric field gradients and quadrupole couplings", "method": {"name": "r²SCAN", "program": "dft", "known_error": "In our tests on 74 crystals, 83 quadrupole couplings of various elements lay typically 10% from the measured ones, and within 25% four times in five, though small ones can be far off."}, "notes": ["The gradients are for atoms at rest. Vzz is the tensor's principal value of largest size. A coupling is the size of eQVzz/h, for the isotope's tabulated quadrupole moment Q (Stone, IAEA, INDC(NDS)-0833, 2021, and for Bi arXiv:2503.19488). A site's number counts its element's sites in the structure's order. The gradients are calculated with harder PAW data than usual, which can change the gradients at elements other than Bi by about a tenth.", "Spin–orbit coupling is left out, which can move the gradients at and beside Bi. In our tests it moved some heavy elements' by next to nothing, and Bi's in Bi₂Se₃ by over half."], "caution": "Some of these results are doubtful; see the notes after them.", "values": {"sites": {"Bi": {"Vzz_1e21_V_per_m2": -17.4, "asymmetry": 0.63, "Vzz_axis": "at 42° to its shortest bond (to O)", "isotope": "209Bi", "quadrupole_coupling_size_MHz": 177, "highest_NQR_line_MHz": 28.5}, "Mg": {"Vzz_1e21_V_per_m2": 1.12, "asymmetry": 0.5, "isotope": "25Mg", "quadrupole_coupling_size_MHz": 5.38, "highest_NQR_line_MHz": 1.55}, "O1": {"Vzz_1e21_V_per_m2": 7.52, "asymmetry": 0.51, "isotope": "17O", "quadrupole_coupling_size_MHz": 4.65, "highest_NQR_line_MHz": 1.33}, "O2": {"Vzz_1e21_V_per_m2": 9.18, "asymmetry": 0.81, "isotope": "17O", "quadrupole_coupling_size_MHz": 5.68, "highest_NQR_line_MHz": 1.55}, "O3": {"Vzz_1e21_V_per_m2": 10.9, "asymmetry": 0.26, "isotope": "17O", "quadrupole_coupling_size_MHz": 6.75, "highest_NQR_line_MHz": 2.0}}}, "structure": {"cell": {"a": 4.254, "b": 10.679, "c": 10.881}, "sites": [["Bi", "8f", 0, 0.1384, 0.0722], ["Mg", "4c", 0, 0.8128, 0.25], ["O", "4c", 0, 0.2434, 0.25], ["O", "8f", 0, 0.0559, 0.6143], ["O", "8f", 0, 0.3127, 0.5823]], "relaxed_in": "r²SCAN", "starting_structure": "a calculated one from the Alexandria database"}, "ground_state": {"method": "r²SCAN", "program": "dft", "energy_above_hull_meV_per_atom": 135, "magnetic_order": "none"}, "notes_on_the_results": {"notes": ["By Löwdin's projections, Bi's p orbital along the axis of Vzz holds 0.56 electrons, and the two across it 0.55 each on average. These counts move charge from anions to cations, so they compare only between sites with like neighbours, and to about 0.03 electron. In our tests an imbalance of under 0.2 electron followed the gradient poorly.", "At Mg, O1, O2 and O3, a coarser mesh of k-points may change the gradient by up to a quarter, or by 0.04 × 10²¹ V/m² where it is small.", "Where the asymmetry is near 1, Vzz's sign and axis say little.", "The remaining notes are on the crystal's structure and ground state.", "Another structure of this formula, one from the Materials Project in space group Pbca, lies 101 meV per atom below the crystal.", "By the formula's charges, its Bi has a partly filled s shell, so in the real crystal those ions may split into two valences and open a gap. In our tests BaBiO₃, SrBiO₃ and BiO₂ were metals with one Bi site, but had gaps in lower forms with two."]}, "run_times": {"this_property": ["r²SCAN single point with electric field gradients, 2 runs (16 atoms, 800 eV cutoff): 20 s (384 k-points) and 43 s (810 k-points) on 16 vCPUs (AMD EPYC).", "r²SCAN single point (16 atoms, 384 k-points): 12 s on 16 vCPUs (AMD EPYC).", "Together these used 20 vCPU-minutes."]}}